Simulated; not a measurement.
{"formula": "Cu3ZnV4O14", "space_group": "P1", "property": "refractive index and optical absorption", "method": {"name": "r²SCAN by independent particles, moved to HSE06's gap, without excitons, local fields, phonons or spin–orbit coupling", "program": "dft", "known_error": "We have no test on magnets, and in our tests on 54 other crystals with direct gaps over 1.2 eV, it missed the refractive index measured below the gap by 3% on average."}, "notes": ["The onsets share the error of HSE06's gap. In our tests on nine magnetic oxides of copper, HSE06's gap was always wider than the measured one, by 1.4 eV on average.", "Coordinates of k are in the reciprocal axes of the conventional cell.", "The remaining notes are on the crystal's structure and ground state.", "r²SCAN can choose the wrong magnetic order, or give one to a crystal that really has none."], "caution": "Some of these results are doubtful; see the notes after them.", "values": {"refractive_index_at_long_wavelengths": 2.05, "electronic_permittivity": 4.21, "refractive_index_at_589_nm": 2.12, "refractive_index_at_589_nm_by_polarisation": {"at 46° from a": 1.96, "at 44° from b": 2.19, "at 32° from c": 2.2}, "birefringence_at_long_wavelengths": 0.21, "birefringence_at_589_nm": 0.237, "abbe_number": 20, "onset_of_direct_absorption_at_1_per_μm_eV": 3.66, "onset_above_band_gap_eV": 0.32, "onset_of_direct_absorption_at_10_per_μm_eV": 3.82, "direct_absorption_at_589_nm_per_μm": 0, "efficiency_of_an_ideal_solar_cell_0.5_μm_thick_by_direct_absorption_percent": 0.6}, "structure": {"cell": {"a": 5.511, "b": 5.603, "c": 10.087, "alpha": 104.18, "beta": 103.38, "gamma": 92.55}, "sites": [["Cu", "1a", 0, 0, 0], ["Cu", "1a", 0.1487, 0.8522, 0.5009], ["Cu", "1a", 0.6214, 0.6076, 0.5279], ["Zn", "1a", 0.795, 0.4962, 0.0358], ["V", "1a", 0.3793, 0.7721, 0.2233], ["V", "1a", 0.3787, 0.6768, 0.7993], ["V", "1a", 0.8429, 0.2285, 0.3019], ["V", "1a", 0.9357, 0.2281, 0.7267], ["O", "1a", 0.0385, 0.0662, 0.3859], ["O", "1a", 0.0843, 0.7648, 0.1161], ["O", "1a", 0.1955, 0.8621, 0.8744], ["O", "1a", 0.2491, 0.3646, 0.767], ["O", "1a", 0.3741, 0.7145, 0.3845], ["O", "1a", 0.3884, 0.7367, 0.6378], ["O", "1a", 0.5353, 0.0687, 0.254], ["O", "1a", 0.5318, 0.5636, 0.1396], ["O", "1a", 0.6643, 0.716, 0.9104], ["O", "1a", 0.7468, 0.4028, 0.6487], ["O", "1a", 0.845, 0.5134, 0.4091], ["O", "1a", 0.8616, 0.2187, 0.8849], ["O", "1a", 0.9288, 0.2513, 0.1506], ["O", "1a", 0.9143, 0.9434, 0.6144]], "relaxed_in": "r²SCAN", "starting_structure": "a calculated one from the Materials Project"}, "ground_state": {"method": "r²SCAN", "program": "dft", "energy_above_hull_meV_per_atom": 2, "magnetic_order": "ferrimagnetic"}, "notes_on_the_results": {"notes": ["Every transition is moved up by 2.23 eV, which makes the least direct gap 3.65 eV, as in HSE06. The band gap in HSE06 is 3.34 eV, and without a phonon or the flip of a spin nothing is absorbed between the two.", "The transition across r²SCAN's least direct gap, at a point near k = (0.1, 0.09, −0.51), is weak: its Kane energy 2|p|²/m is 0.02 eV, as a mean over polarisations. The first transition at that point whose mean Kane energy is 1 eV or more lies 3.03 eV higher.", "Some polarisation reaches 1 per μm at 3.65 eV, and at 3.73 eV all of them do, a spread of 0.09 eV. The first polarisation lies nearly perpendicular to the ab plane and the last at 32° from a, 83° apart.", "Up to 11 eV, the mean ε₂, smoothed, has peaks of 1.7 at 4.0 eV and 5.8 at 7.4 eV.", "The shift exceeds the gap that it corrects, so the strength of the absorption near the edge is uncertain. Where that absorption is strong, the index is uncertain too, even at long wavelengths. In a magnet one shift for all transitions is crude, and those within an ion's own shell, which colour many such crystals, are missing.", "The remaining notes are on the crystal's structure and ground state.", "Without a U, the gap in r²SCAN of a compound with moments on an open d shell can be several times too narrow."]}, "run_times": {"this_property": ["HSE06 single point with band energies (22 atoms, 32 k-points, bands at 7 k-points, spin-polarised): 2.8 min on 16 vCPUs (AMD EPYC).", "r²SCAN single point with independent-particle optics, 2 runs (22 atoms, 192 k-points, spin-polarised): 3.6 min (1 k-point for the optics, 49 empty bands) and 17 min (84 empty bands) on 16 vCPUs (AMD EPYC).", "Together these used 6.3 vCPU-hours."]}}